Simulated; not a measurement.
{"formula": "Rb2LaCeSe4", "space_group": "P2/m", "property": "orbital make-up of the electronic states", "method": {"name": "r²SCAN+rVV10, with Löwdin's projections of the states", "program": "our DFT code", "known_error": "In our tests on 61 crystals, our DFT code and VASP agreed within 0.05 eV on a centre and 1 point on a share nine times in ten, but another choice of orbitals often changes a share by 10 to 60% of itself, and typically moves a centre by 0.1 eV, or by 0.3 for an early metal's d and 0.7 for a metal's p."}, "notes": ["Our DFT code projects the states on free atoms' orbitals, made orthogonal by Löwdin's method, and our own script averages over energy, so counts and shares are approximate.", "A shell's centre is the mean energy of the middle 80% of its filled states, over all its element's atoms, and its marks are the means around their 10% and 90% points. Its count includes its share of the bonds, so a formally empty shell has one too.", "Energies are from the valence-band top, and states are counted down to −12 eV, or −17 for Rb 4p, La 5d, Ce 5d and Se 4p. A shell may have gaps between its marks, so its centre is a mean and needn't be a level. Weight in a distant band can pull a mark far out, and the centre too.", "The shares of the highest filled and the lowest empty state are means over any states that are degenerate with them. Those within 0.3 eV can differ, since a flatter band nearby can outweigh that state.", "The rest of the states lies in shells that aren't named, such as most elements' outer s, or in no orbital, as between the atoms. Most metals' empty p shells aren't projected on, so their neighbours' counts and shares take in part of that weight.", "The d shells of La and Ce are wide enough to take in part of the neighbours' states, so their weight in the filled states can be too high.", "The f shell of La is empty in the free atom, so its count is mixed in from other states, and its weight in the filled states depends much on the projection.", "These states are calculated without spin–orbit coupling, which would split Ce 4f, Rb 4p and Se 4p.", "The remaining notes are on the crystal's structure and ground state.", "r²SCAN leaves the 4f electron of trivalent Ce at the Fermi level, which can make an insulator a metal. A partly filled 4f shell has several states in r²SCAN, and a calculation can end in one that is up to 0.1 eV per atom above the lowest.", "r²SCAN+rVV10 can choose the wrong magnetic order, or give one to a crystal that really has none."], "caution": "The crystal's structure or ground state is in some doubt; see the notes after the results.", "values": {"filled_shells": {"Rb 4p": {"electrons_per_atom": 6.0, "centre_eV": -11.57, "lower_mark_eV": -12.0, "upper_mark_eV": -11.4}, "La 5d": {"electrons_per_atom": 1.7, "centre_eV": null, "lower_mark_eV": null, "upper_mark_eV": -2.3}, "La 4f": {"electrons_per_atom": 0.2, "centre_eV": -2.04, "lower_mark_eV": -2.9, "upper_mark_eV": -1.7}, "Ce 5d": {"electrons_per_atom": 1.7, "centre_eV": null, "lower_mark_eV": null, "upper_mark_eV": -2.3}, "Ce 4f": {"electrons_per_atom": 1.2, "centre_eV": -0.23, "lower_mark_eV": -2.0, "upper_mark_eV": 0.0}, "Se 4p": {"electrons_per_atom": 4.8, "centre_eV": -2.53, "lower_mark_eV": -3.4, "upper_mark_eV": -1.8}}, "shares_within_0.3_eV_of_the_valence_band_top_percent": {"Ce 4f": 99}, "shares_within_0.3_eV_of_the_conduction_band_bottom_percent": {"Ce 4f": 82, "La 5d": 6, "Ce 5d": 5, "Se 4p": 3, "La 4f": 1, "the rest": 3}, "shares_of_the_highest_filled_state_percent": {"Ce 4f": 100}, "shares_of_the_lowest_empty_state_percent": {"Ce 4f": 88, "Ce 5d": 5, "La 5d": 3, "La 4f": 1, "Se 4p": 1, "the rest": 2}}, "structure": {"cell": {"a": 7.651, "b": 4.417, "c": 8.28, "beta": 107.94}, "sites": [["Rb", "1a", 0, 0, 0], ["Rb", "1e", 0.5, 0.5, 0], ["La", "1f", 0, 0.5, 0.5], ["Ce", "1g", 0.5, 0, 0.5], ["Se", "2m", 0.2371, 0, 0.7045], ["Se", "2n", 0.2678, 0.5, 0.2966]], "relaxed_in": "r²SCAN+rVV10", "starting_structure": "a calculated one from the Alexandria database"}, "ground_state": {"method": "r²SCAN+rVV10", "program": "our DFT code", "energy_above_hull_meV_per_atom": 0, "magnetic_order": "antiferromagnetic", "kind_of_order_is_decided_in_this_method": false}, "notes_on_the_results": {"notes": ["Part of La 5d lies far down, among the s bands, which pull its lower mark down to −11.3 eV, and can pull its centre too, which comes out at −3.56 eV, so neither is given as a value.", "Part of Ce 5d lies far down, among the s bands, which pull its lower mark down to −11.3 eV, and can pull its centre too, which comes out at −3.56 eV, so neither is given as a value.", "The highest energy at which Rb 4p holds most of the states is −11.19 eV, and the next band begins 7.30 eV above that.", "The remaining notes are on the crystal's structure and ground state.", "The magnetic order is undecided, since the lowest states are too close to rank with confidence.", "The gap depends on the order: in r²SCAN+rVV10 and on the same k-points, another state, with a net moment of 1.0 μB per formula unit, has a gap that is 0.08 eV narrower.", "Beside the open 4f shell of trivalent Ce, the gap in r²SCAN+rVV10 usually opens at the 4f levels, and one of this size was typically a third of HSE06's in our tests."]}, "run_times": {"this_property": ["Our DFT code, r²SCAN+rVV10 single point with density of states (16 atoms, 4×4×4 k-mesh, 8×8×8 k-mesh for the density of states, spin-polarised): 5.9 min on 16 vCPUs (Intel Xeon)."]}}